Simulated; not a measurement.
{"formula": "SrMoO4", "space_group": "P2_1/c", "property": "spin–orbit splittings at the band edges", "method": {"name": "r²SCAN with spin–orbit coupling", "program": "dft", "known_error": "In our tests on 11 semiconductors with no atom heavier than tellurium, r²SCAN's split-off energies were typically 5% under the measured ones (in Carrier and Wei, arXiv:cond-mat/0403409), while its gaps are usually too narrow, and its spin splittings have had only one test against measurement (Sakano et al., arXiv:1205.3005)."}, "notes": ["The bands, and so the gap, were made self-consistent with spin–orbit coupling, with no atom moved.", "The crystal has an inversion, which with time reversal keeps every level twofold, so no band's spins are split.", "Coordinates of k are in the reciprocal axes of the conventional cell.", "The remaining notes are on the crystal's structure and ground state.", "In a wide-gap oxide of Ti, V, Nb, Ta, Mo or W, the gap in r²SCAN is typically 0 to 15% below the measured edge of absorption, by our tests."], "values": {"r²SCAN_gap_without_the_coupling_eV": 4.65, "r²SCAN_gap_with_the_coupling_eV": 4.65, "valence_top_at": "zone-boundary point k = (0.5, 0, 0)", "conduction_bottom_at": "near k = (0.08, 0, 0.25)", "valence_spin_splitting_meV": 0, "valence_spin_splitting_coefficient_α_eV_Å": 0, "conduction_spin_splitting_meV": 0, "conduction_spin_splitting_coefficient_α_eV_Å": 0}, "structure": {"cell": {"a": 7.088, "b": 7.521, "c": 8.726, "beta": 126.66}, "sites": [["Sr", "4e", 0.1727, 0.1522, 0.2731], ["Mo", "4e", 0.3152, 0.6653, 0.1965], ["O", "4e", 0.1239, 0.6498, 0.6116], ["O", "4e", 0.1845, 0.0025, 0.7486], ["O", "4e", 0.3373, 0.6043, 0.0128], ["O", "4e", 0.392, 0.2188, 0.113]], "relaxed_in": "r²SCAN", "starting_structure": "a guess, made by putting other elements into another crystal's structure, and relaxing or resizing it with learned potentials"}, "ground_state": {"method": "r²SCAN", "program": "dft", "energy_above_hull_meV_per_atom": 53, "magnetic_order": "none"}, "notes_on_the_results": {"notes": ["Without the coupling, neither edge is a threefold level that lies clear of the other bands, so no split-off energy is given.", "The remaining notes are on the crystal's structure and ground state.", "The crystal lies 53 meV per atom above another structure of this formula, one from the Materials Project in space group I4_1/a."]}, "run_times": {"this_property": ["r²SCAN+SOC single point with band energies (24 atoms, 30 k-points, with a search for the band edges over many further k-points): 25 s on 16 vCPUs (AMD EPYC)."]}}